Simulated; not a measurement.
{"material": "amorphous SiO₂/largely crystalline HfO₂ with an oxide layer of 50% Ge and 50% La", "family": "dipole layers between amorphous silica and largely crystalline hafnia", "design": {"dopant": "Ge", "codopant": "La", "share": 50}, "added_cations_1e14_per_cm2": {"Ge": 3.63, "La": 3.63}, "method": "Learned potentials made this structure. NEP89 quenched the two films, and PET-MAD relaxed them, and then, with every mass set to 25 u, melted the middle of the stack at 5000 K, held it at 3200 K for 4.5 ps, cooled it to 1400 K in 9 ps and then to 100 K, and relaxed it. r²SCAN at 500 eV (PAW, Γ point, dipole correction) then relaxed it for up to 12 steps, towards 0.12 eV/Å. Atoms tagged 0 stayed where the potentials put them, and those tagged 2 moved as one body. The undoped stacks' and crystalline oxides' values were calculated beforehand in the DFT code, with the same PAW files. A threshold shift is the vacuum step of a blank, which is the same stack with a layer of HfO₂, less this stack's.", "check_against_measurements": "This method missed its check: for six elements, differences between mean shifts were 0.32 V off, where 0.25 was allowed and predicting no change gives 0.44. That supports a large change's direction, and not its size. The other quantities are unchecked. No measured shift was compared for Ge.", "limits": "There is no silicon channel, gate metal or fixed charge, and the layer was put at the interface by hand. The potentials have no explicit long-range electrostatics. PET-MAD's energies favour large dipoles more than r²SCAN's do, so it probably exaggerates differences between layers. The slab's free faces can set its gap. The melt's height is fixed by an assumed volume for each oxide, which the added thickness mostly repeats.", "note": "This is one small glass. Its step scatters from glass to glass by 0.6 to 1.2 V, depending on the layer, so only the mean of many is a prediction. A state's shares are as the DFT code divides it among the atoms, and another division would give other shares.", "zero_of_the_shifts": "The blank only adds HfO₂ to HfO₂, which should shift nothing, yet its vacuum step lies 0.26 ± 0.05 V from that of the stack with no layer, for an unknown cause. So the zero of these shifts is unsure by about that much, and those from the blank were mostly more negative than the measured ones.", "threshold_shift_of_all_cells_V": {"mean": -0.325, "standard_error": 0.071, "cells": 128, "mean_from_the_stack_with_no_layer": -0.06}, "r2SCAN": {"vacuum_step_hafnia_less_silica_eV": -0.107, "slab_gap_eV": 2.566, "highest_filled_state_shares": {"O": 0.94, "Si": 0.0, "Hf": 0.03, "La": 0.02, "Ge": 0.01}, "lowest_empty_state_shares": {"O": 0.55, "Si": 0.03, "Hf": 0.0, "La": 0.02, "Ge": 0.39}, "threshold_shift_V": -1.595, "largest_force_left_eV_per_angstrom": 0.069, "dopants": {"Ge": {"effective_coordination_number": 3.71, "oxygen_bond_angstrom": 1.734, "share_of_its_oxygens_on_Si": 0.53, "share_of_its_oxygens_on_Hf": 0.27}, "La": {"effective_coordination_number": 5.46, "oxygen_bond_angstrom": 2.424, "share_of_its_oxygens_on_Si": 0.32, "share_of_its_oxygens_on_Hf": 0.63}}, "Si_O_Si_bridges": 41, "oxygens_on_one_Si": 14, "O_O_bonds": 0}, "structure_from_the_learned_potentials": {"cell_angstrom": [10.5, 10.5, 29.0], "elements": "O O O O O Si Si Si Si O Si Si O O O O O O O O Si Si O O Si Si O O O O Si O O Si Si O O Si O O Si Si Si Si O Si O O O O O O Si Si O O O Si O O O O O Si O O O O O Si O O Hf O Hf Hf Hf Hf O O O O O O O O O O O Hf O O O O O O O O O O O O O O Hf Hf Hf O O O O O Hf Hf Hf O O O O O Hf Hf Hf Hf Hf Hf O Hf O Hf Hf O O O O O Hf Hf O O Hf O O O O La O O La Ge O O O O O Ge O Ge O La O O Ge O La O", "tags": "0110100111100100111001010110001111000011111110111000011100000000001110012211112111212112212221211212122112122121212112121221222211221111212221121111111111111111111111", "positions_angstrom": [[1.5, 6.109, 8.427], [9.945, 4.347, 11.964], [8.081, 2.398, 11.905], [9.453, 1.032, 5.1], [9.003, 9.58, 11.838], [4.208, 8.184, 6.105], [9.647, 2.476, 5.895], [9.976, 9.628, 10.53], [7.953, 9.618, 13.128], [4.406, 9.965, 10.906], [6.89, 4.607, 9.279], [3.072, 6.487, 8.294], [7.533, 4.379, 7.796], [5.422, 7.582, 11.498], [8.498, 3.562, 5.481], [2.8, 2.696, 7.419], [2.21, 1.534, 9.685], [0.936, 10.146, 11.153], [6.392, 9.618, 12.657], [9.347, 2.106, 7.458], [7.524, 4.675, 6.21], [9.245, 5.445, 11.032], [7.769, 8.031, 7.539], [2.573, 1.271, 12.284], [6.704, 9.218, 7.569], [0.131, 6.929, 8.787], [8.118, 0.203, 14.283], [3.265, 4.152, 5.335], [8.193, 6.123, 5.825], [9.105, 8.671, 5.299], [9.649, 2.776, 12.301], [5.184, 2.257, 12.129], [9.347, 0.28, 9.563], [5.167, 1.289, 15.621], [9.963, 10.041, 5.611], [0.976, 9.902, 5.092], [5.645, 8.907, 6.384], [2.952, 1.328, 8.284], [6.588, 0.722, 10.245], [4.389, 1.628, 17.035], [4.918, 6.402, 10.562], [4.978, 9.021, 12.133], [1.479, 1.194, 11.054], [3.836, 2.081, 12.964], [9.893, 5.764, 9.598], [2.338, 2.895, 5.862], [4.102, 1.317, 14.351], [3.527, 6.732, 9.832], [5.917, 5.905, 9.398], [3.351, 7.867, 7.458], [0.69, 3.065, 5.73], [9.98, 10.101, 7.234], [4.397, 5.188, 5.973], [5.303, 10.438, 9.656], [5.885, 9.109, 8.955], [4.604, 5.156, 11.62], [5.934, 4.643, 5.77], [2.359, 10.478, 5.707], [3.961, 5.355, 7.541], [3.424, 9.337, 5.285], [2.252, 0.192, 7.339], [2.692, 1.472, 5.112], [4.458, 0.77, 8.547], [8.807, 7.499, 6.432], [10.143, 7.243, 7.295], [4.354, 6.725, 5.358], [10.432, 8.289, 9.707], [7.84, 4.825, 10.563], [6.106, 3.262, 9.721], [9.003, 0.622, 8.015], [7.481, 0.161, 7.585], [3.761, 8.932, 13.144], [3.992, 4.981, 23.479], [5.142, 3.23, 23.904], [8.077, 8.458, 19.795], [2.925, 1.28, 19.649], [3.39, 4.833, 19.448], [0.201, 10.172, 18.432], [10.392, 3.239, 23.908], [9.502, 8.414, 18.255], [6.692, 6.7, 20.28], [1.71, 3.155, 19.759], [2.7, 3.237, 23.855], [2.11, 5.443, 18.098], [5.462, 4.981, 22.09], [9.938, 1.799, 18.993], [10.261, 6.33, 16.791], [5.461, 8.483, 22.088], [10.388, 10.238, 23.903], [8.33, 5.648, 16.421], [7.946, 10.237, 23.853], [7.988, 8.486, 21.896], [5.463, 1.484, 22.085], [3.982, 10.054, 19.226], [2.697, 10.234, 23.85], [1.562, 6.8, 20.311], [0.546, 7.593, 14.017], [2.741, 1.489, 21.896], [4.1, 7.968, 17.437], [2.739, 8.488, 21.891], [8.265, 8.226, 13.98], [5.139, 10.233, 23.9], [5.137, 6.731, 23.903], [7.123, 3.264, 19.987], [3.693, 9.937, 17.146], [1.327, 10.239, 22.378], [0.146, 6.719, 18.803], [7.99, 4.985, 21.898], [10.388, 6.736, 23.904], [9.983, 4.663, 19.165], [7.945, 6.74, 23.854], [2.026, 0.708, 17.935], [6.581, 3.233, 22.378], [5.935, 2.933, 17.887], [1.33, 3.24, 22.38], [4.281, 2.85, 19.408], [9.332, 6.816, 20.325], [7.992, 1.489, 21.897], [6.86, 10.234, 20.363], [7.949, 3.237, 23.855], [5.757, 6.917, 18.18], [3.99, 8.482, 23.476], [9.24, 8.486, 23.481], [8.105, 5.132, 19.848], [6.576, 6.733, 22.379], [9.243, 4.986, 23.482], [2.696, 6.738, 23.846], [3.995, 1.483, 23.479], [1.525, 8.392, 18.281], [8.06, 1.252, 19.798], [6.578, 10.234, 22.378], [0.211, 8.488, 22.091], [9.316, 10.141, 19.942], [7.145, 1.334, 18.037], [1.583, 10.234, 20.289], [4.157, 6.723, 19.734], [9.244, 1.488, 23.482], [2.909, 8.308, 19.798], [0.213, 1.492, 22.092], [2.741, 4.983, 21.894], [1.326, 6.737, 22.375], [0.273, 3.271, 16.824], [3.438, 6.201, 14.291], [0.211, 4.987, 22.089], [7.888, 6.325, 18.29], [8.962, 2.085, 15.818], [5.087, 4.897, 18.131], [6.307, 2.399, 15.64], [1.744, 9.618, 13.724], [3.789, 5.112, 13.119], [10.005, 2.338, 13.769], [9.207, 6.796, 11.898], [9.702, 0.074, 16.736], [3.183, 3.537, 13.316], [7.681, 3.932, 17.187], [0.354, 3.245, 18.529], [2.373, 9.297, 15.789], [6.582, 2.242, 11.063], [0.196, 2.102, 11.233], [7.701, 9.227, 16.324], [6.751, 6.886, 16.234], [6.682, 8.696, 18.326], [9.46, 6.944, 13.638], [8.877, 5.552, 14.469], [2.049, 6.865, 16.165], [5.398, 10.191, 15.896]]}, "structure_after_r2SCAN": {"cell_angstrom": [10.5, 10.5, 29.0], "elements": "O O O O O Si Si Si Si O Si Si O O O O O O O O Si Si O O Si Si O O O O Si O O Si Si O O Si O O Si Si Si Si O Si O O O O O O Si Si O O O Si O O O O O Si O O O O O Si O O Hf O Hf Hf Hf Hf O O O O O O O O O O O Hf O O O O O O O O O O O O O O Hf Hf Hf O O O O O Hf Hf Hf O O O O O Hf Hf Hf Hf Hf Hf O Hf O Hf Hf O O O O O Hf Hf O O Hf O O O O La O O La Ge O O O O O Ge O Ge O La O O Ge O La O", "tags": "0110100111100100111001010110001111000011111110111000011100000000001110012211112111212112212221211212122112122121212112121221222211221111212221121111111111111111111111", "positions_angstrom": [[1.5, 6.109, 8.427], [9.962, 4.308, 11.915], [8.088, 2.377, 11.887], [9.453, 1.032, 5.1], [8.998, 9.522, 11.822], [4.208, 8.184, 6.105], [9.647, 2.476, 5.895], [9.969, 9.602, 10.527], [7.962, 9.53, 13.128], [4.414, 9.918, 10.906], [6.882, 4.567, 9.282], [3.072, 6.487, 8.294], [7.533, 4.379, 7.796], [5.517, 7.542, 11.414], [8.498, 3.562, 5.481], [2.8, 2.696, 7.419], [2.185, 1.513, 9.671], [0.936, 10.109, 11.127], [6.41, 9.582, 12.634], [9.347, 2.106, 7.458], [7.524, 4.675, 6.21], [9.246, 5.411, 11.007], [7.769, 8.031, 7.539], [2.576, 1.236, 12.257], [6.704, 9.218, 7.569], [0.123, 6.911, 8.788], [8.157, 0.102, 14.277], [3.265, 4.152, 5.335], [8.193, 6.123, 5.825], [9.105, 8.671, 5.299], [9.649, 2.753, 12.306], [5.191, 2.196, 12.118], [9.348, 0.262, 9.556], [5.109, 1.021, 15.587], [9.963, 10.041, 5.611], [0.976, 9.902, 5.092], [5.645, 8.907, 6.384], [2.952, 1.328, 8.284], [6.596, 0.682, 10.228], [4.303, 1.374, 16.976], [4.92, 6.351, 10.554], [5.024, 8.943, 12.098], [1.473, 1.156, 11.054], [3.859, 1.97, 12.971], [9.867, 5.733, 9.557], [2.338, 2.895, 5.862], [4.087, 1.073, 14.28], [3.532, 6.717, 9.829], [5.886, 5.839, 9.369], [3.351, 7.867, 7.458], [0.69, 3.065, 5.73], [9.98, 10.101, 7.234], [4.397, 5.188, 5.973], [5.295, 10.417, 9.658], [5.872, 9.096, 8.936], [4.592, 5.122, 11.624], [5.934, 4.643, 5.77], [2.359, 10.478, 5.707], [3.961, 5.355, 7.541], [3.424, 9.337, 5.285], [2.252, 0.192, 7.339], [2.692, 1.472, 5.112], [4.458, 0.77, 8.547], [8.807, 7.499, 6.432], [10.143, 7.243, 7.295], [4.354, 6.725, 5.358], [10.422, 8.265, 9.699], [7.824, 4.812, 10.561], [6.127, 3.206, 9.709], [9.003, 0.622, 8.015], [7.481, 0.161, 7.585], [3.814, 8.736, 13.091], [3.911, 4.702, 23.494], [5.061, 2.951, 23.919], [7.996, 8.207, 19.822], [2.857, 1.018, 19.693], [3.322, 4.566, 19.434], [0.126, 9.904, 18.467], [10.311, 2.961, 23.923], [9.412, 8.146, 18.287], [6.619, 6.429, 20.282], [1.647, 2.9, 19.787], [2.619, 2.959, 23.87], [2.046, 5.186, 18.098], [5.381, 4.703, 22.105], [9.874, 1.54, 19.036], [10.175, 6.099, 16.787], [5.38, 8.204, 22.103], [10.307, 9.96, 23.918], [8.242, 5.428, 16.391], [7.866, 9.958, 23.868], [7.908, 8.208, 21.911], [5.382, 1.206, 22.1], [3.908, 9.795, 19.249], [2.616, 9.956, 23.866], [1.475, 6.543, 20.314], [0.524, 7.458, 14.021], [2.66, 1.211, 21.911], [4.013, 7.724, 17.44], [2.658, 8.21, 21.906], [8.234, 8.121, 13.948], [5.058, 9.955, 23.916], [5.056, 6.453, 23.918], [7.061, 2.998, 19.966], [3.632, 9.71, 17.174], [1.246, 9.961, 22.393], [0.06, 6.453, 18.817], [7.909, 4.707, 21.913], [10.307, 6.457, 23.919], [9.904, 4.394, 19.161], [7.864, 6.461, 23.869], [1.971, 0.445, 17.97], [6.5, 2.955, 22.393], [5.872, 2.669, 17.836], [1.25, 2.961, 22.395], [4.21, 2.561, 19.368], [9.244, 6.538, 20.331], [7.911, 1.21, 21.912], [6.776, 9.971, 20.367], [7.868, 2.958, 23.87], [5.672, 6.656, 18.185], [3.909, 8.204, 23.491], [9.159, 8.208, 23.496], [8.029, 4.871, 19.873], [6.496, 6.455, 22.394], [9.162, 4.707, 23.497], [2.615, 6.46, 23.862], [3.914, 1.204, 23.494], [1.446, 8.126, 18.273], [7.974, 0.995, 19.812], [6.497, 9.956, 22.393], [0.13, 8.21, 22.106], [9.231, 9.886, 19.962], [7.076, 1.071, 18.026], [1.505, 9.939, 20.299], [4.074, 6.458, 19.726], [9.163, 1.21, 23.498], [2.82, 8.044, 19.816], [0.132, 1.214, 22.107], [2.66, 4.705, 21.909], [1.244, 6.459, 22.39], [0.275, 2.976, 16.852], [3.421, 6.122, 14.311], [0.13, 4.709, 22.104], [7.792, 6.009, 18.277], [8.946, 1.879, 15.824], [5.027, 4.629, 18.124], [6.25, 2.122, 15.604], [1.821, 9.439, 13.697], [3.823, 5.037, 13.152], [9.981, 2.35, 13.782], [9.235, 6.754, 11.876], [9.625, -0.174, 16.782], [3.295, 3.438, 13.416], [7.608, 3.672, 17.06], [0.296, 2.974, 18.556], [2.333, 9.1, 15.776], [6.592, 2.191, 11.064], [0.189, 2.054, 11.246], [7.638, 9.02, 16.369], [6.673, 6.668, 16.228], [6.61, 8.423, 18.338], [9.434, 6.841, 13.631], [8.803, 5.454, 14.421], [1.964, 6.666, 16.196], [5.333, 9.927, 15.874]]}, "run_times": ["melt and quench of 2 cells with the learned potential PET-MAD, 64 runs (166 atoms): 2,904 to 7,029 s each on 4 vCPUs (AMD EPYC, Intel Xeon).", "r²SCAN relaxation, 128 runs (166 atoms): 100 to 1,535 s each on 16 vCPUs (AMD EPYC, Intel Xeon).", "HSE06 single point, 4 runs (166 atoms): 404 to 807 s each on 16 vCPUs (AMD EPYC, Intel Xeon)."]}